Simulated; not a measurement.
{"material": "amorphous SiO₂/largely crystalline HfO₂ with an oxide layer of 75% Dy and 25% Rb", "family": "dipole layers between amorphous silica and largely crystalline hafnia", "design": {"dopant": "Rb", "codopant": "Dy", "share": 75}, "added_cations_1e14_per_cm2": {"Dy": 5.44, "Rb": 1.81}, "method": "Learned potentials made this structure. NEP89 quenched the two films, and PET-MAD relaxed them, and then, with every mass set to 25 u, melted the middle of the stack at 5000 K, held it at 3200 K for 4.5 ps, cooled it to 1400 K in 9 ps and then to 100 K, and relaxed it. r²SCAN in our DFT code at 500 eV (PAW, Γ point, dipole correction) then relaxed it for up to 12 steps, towards 0.12 eV/Å. Atoms tagged 0 stayed where the potentials put them, and those tagged 2 moved as one body. The undoped stacks' and crystalline oxides' values were calculated beforehand in our DFT code, with the same PAW files. A threshold shift is the vacuum step of a blank, which is the same stack with a layer of HfO₂, less this stack's. The learned potential is poor for open 4f shells, so it melted Y in place of Dy, and only the DFT relaxation tells the two apart. There Dy is trivalent, with its 4f electrons held in the core, so their levels are left out of the gap.", "check_against_measurements": "This method missed its check: for six elements, differences between mean shifts were 0.32 V off, where 0.25 was allowed and predicting no change gives 0.44. That supports a large change's direction, and not its size. The other quantities are unchecked. Measured with Dy alone, in other stacks: about −0.25 V from a 1 nm cap, of which an unknown share reached the interface (Van Elshocht et al., Journal of Vacuum Science and Technology B 27, 209, 2009). No measured shift was compared for Rb.", "limits": "There is no silicon channel, gate metal or fixed charge, and the layer was put at the interface by hand. The potentials have no explicit long-range electrostatics. PET-MAD's energies favour large dipoles more than r²SCAN's do, so it probably exaggerates differences between layers. The slab's free faces can set its gap. The melt's height is fixed by an assumed volume for each oxide, which the added thickness mostly repeats.", "note": "This is one small glass. Its step scatters from glass to glass by 0.6 to 1.2 V, depending on the layer, so only the mean of many is a prediction. A state's shares are as our DFT code divides it among the atoms, and another division would give other shares.", "caution": "Some of these results are doubtful; see the notes after them.", "zero_of_the_shifts": "The blank only adds HfO₂ to HfO₂, which should shift nothing, yet its vacuum step lies 0.26 ± 0.05 V from that of the stack with no layer, for an unknown cause. So the zero of these shifts is unsure by about that much, and those from the blank were mostly more negative than the measured ones.", "threshold_shift_of_all_cells_V": {"mean": -0.789, "standard_error": 0.092, "cells": 127, "mean_from_the_stack_with_no_layer": -0.521}, "r2SCAN": {"vacuum_step_hafnia_less_silica_eV": -0.447, "slab_gap_eV": 4.114, "highest_filled_state_shares": {"O": 0.95, "Si": 0.0, "Hf": 0.04, "Rb": 0.0, "Dy": 0.01}, "lowest_empty_state_shares": {"O": 0.68, "Si": 0.24, "Hf": 0.02, "Rb": 0.02, "Dy": 0.04}, "threshold_shift_V": -0.643, "largest_force_left_eV_per_angstrom": 0.056, "dopants": {"Dy": {"effective_coordination_number": 5.59, "oxygen_bond_angstrom": 2.295, "share_of_its_oxygens_on_Si": 0.3, "share_of_its_oxygens_on_Hf": 0.7}, "Rb": {"effective_coordination_number": 5.82, "oxygen_bond_angstrom": 2.998, "share_of_its_oxygens_on_Si": 0.62, "share_of_its_oxygens_on_Hf": 0.46}}, "Si_O_Si_bridges": 45, "oxygens_on_one_Si": 6, "O_O_bonds": 0}, "structure_from_the_learned_potentials": {"cell_angstrom": [10.5, 10.5, 30.0], "elements": "O O O Si O O Si Si O O O O O O Si O O Si Si O O O Si O O Si Si Si Si O O O Si Si O O O O O O O O O Si O Si O O O O O O Si Si Si O Si O Si O Si O O Si O Si Si O O O O O O O Hf Hf O O O Hf O O O Hf O Hf Hf O O O O Hf O Hf O O Hf O Hf O Hf O O Hf O Hf O O O O O O Hf O O O O Hf Hf Hf O O O O O Hf O Hf O O O Hf Hf Hf O O Hf O Hf O O O O O Rb Rb Dy O Dy Dy O O Dy O Dy O O O O Dy O O", "tags": "010101000100110001111001111100000010100001110011001100111000000011110011212111122111122221111111211112222122122221112211222111121211211221221121111111111111111111", "positions_angstrom": [[1.491, 1.993, 9.107], [3.22, 5.614, 12.138], [9.067, 2.102, 5.601], [4.616, 9.327, 13.358], [9.126, 8.83, 7.759], [2.285, 6.285, 14.522], [10.117, 4.784, 8.483], [3.852, 3.66, 6.77], [1.049, 8.034, 7.826], [5.599, 8.29, 10.18], [8.272, 7.332, 5.758], [5.706, 0.946, 8.328], [7.46, 2.116, 10.111], [0.236, 10.214, 9.112], [5.2, 6.271, 7.385], [8.322, 10.027, 5.564], [3.523, 3.583, 8.33], [0.637, 0.963, 9.989], [2.515, 4.153, 12.234], [0.824, 4.337, 12.332], [7.887, 7.951, 11.433], [2.605, 4.09, 5.858], [10.39, 8.672, 8.761], [1.538, 0.392, 11.272], [9.623, 6.272, 12.15], [8.481, 2.191, 11.392], [6.702, 8.983, 11.111], [9.944, 4.798, 11.601], [1.323, 4.971, 6.232], [8.034, 4.657, 5.955], [4.728, 7.453, 6.379], [4.507, 6.543, 8.832], [7.152, 0.854, 9.079], [3.943, 8.838, 6.675], [3.926, 7.893, 13.094], [4.949, 4.838, 6.68], [10.228, 4.793, 10.04], [9.481, 3.463, 7.779], [6.614, 1.457, 5.882], [8.233, 0.871, 7.86], [0.058, 4.29, 5.493], [7.295, 10.127, 10.12], [2.86, 3.416, 10.854], [4.17, 8.056, 9.499], [1.112, 4.947, 7.86], [1.286, 8.006, 6.213], [9.974, 1.699, 10.816], [3.677, 1.114, 10.031], [4.82, 10.1, 6.248], [6.773, 6.34, 7.646], [8.721, 3.765, 11.856], [10.174, 7.881, 10.14], [9.26, 3.594, 6.162], [5.319, 1.043, 6.738], [2.976, 2.553, 9.512], [0.673, 2.021, 17.586], [3.125, 10.437, 11.059], [9.29, 6.03, 7.843], [9.034, 8.709, 6.134], [0.013, 8.662, 5.485], [8.076, 6.075, 6.762], [2.578, 8.879, 5.824], [1.52, 6.485, 5.735], [8.101, 0.973, 6.237], [6.072, 9.365, 12.564], [3.607, 6.364, 13.552], [9.499, 7.83, 11.633], [10.055, 8.874, 12.689], [3.565, 8.89, 8.254], [4.25, 2.17, 6.342], [3.182, 8.868, 10.581], [8.307, 1.283, 12.676], [6.985, 5.393, 23.809], [0.967, 10.015, 20.569], [4.273, 5.63, 23.909], [3.982, 5.504, 20.179], [1.583, 10.125, 17.067], [0.087, 7.904, 17.378], [5.144, 3.5, 16.982], [4.389, 1.727, 23.948], [8.297, 0.278, 23.951], [8.171, 4.635, 16.52], [7.715, 8.708, 19.501], [6.635, 7.659, 18.196], [1.287, 10.246, 14.621], [7.054, 7.32, 23.122], [1.491, 3.586, 22.34], [5.351, 7.343, 24.342], [0.07, 3.51, 23.928], [7.944, 5.937, 18.848], [5.628, 6.048, 17.444], [8.675, 2.117, 19.748], [2.308, 4.164, 20.583], [9.302, 6.305, 17.022], [8.371, 1.264, 21.56], [2.895, 5.448, 18.451], [9.647, 9.1, 23.744], [2.645, 2.011, 19.215], [1.485, 3.753, 18.578], [5.772, 0.387, 20.39], [9.445, 9.146, 20.215], [8.113, 8.078, 24.515], [8.4, 6.203, 21.978], [9.263, 5.13, 23.502], [5.78, 1.976, 22.515], [4.711, 9.243, 20.18], [2.803, 2.136, 22.866], [4.983, 5.417, 22.094], [10.134, 3.467, 19.669], [2.419, 5.042, 23.346], [3.068, 0.019, 24.108], [8.572, 9.034, 22.033], [6.475, 3.898, 22.36], [2.507, 6.87, 20.885], [3.484, 9.613, 21.786], [5.212, 3.959, 19.749], [10.346, 6.79, 23.988], [4.262, 8.957, 23.578], [3.779, 9.59, 16.847], [1.655, 1.378, 15.921], [4.72, 3.677, 24.423], [5.581, 0.038, 24.068], [8.108, 3.317, 23.407], [9.646, 0.429, 19.141], [7.844, 3.898, 20.839], [9.342, 5.402, 20.216], [0.373, 2.234, 14.569], [9.474, 1.822, 23.285], [5.411, 9.283, 17.957], [0.295, 0.372, 23.896], [5.098, 7.258, 19.819], [1.357, 0.505, 18.858], [6.917, 0.137, 22.442], [6.742, 4.359, 17.815], [10.237, 6.2, 15.277], [2.966, 7.37, 23.804], [1.776, 0.24, 22.375], [7.195, 2.429, 18.503], [1.382, 6.847, 22.597], [5.887, 8.791, 22.175], [0.456, 1.864, 21.836], [0.127, 5.15, 21.928], [0.924, 8.816, 22.711], [0.201, 5.472, 18.448], [7.331, 6.599, 14.14], [5.381, 2.192, 14.446], [4.857, 2.011, 18.714], [3.8, 0.008, 12.526], [3.856, 5.33, 16.386], [1.646, 7.335, 18.79], [3.624, 1.114, 16.588], [10.28, 7.339, 20.238], [10.452, 0.561, 13.142], [2.893, 7.754, 16.736], [0.894, 4.383, 14.744], [3.114, 9.656, 18.986], [2.051, 3.837, 16.509], [4.666, 9.612, 14.926], [4.798, 5.707, 14.388], [1.075, 8.123, 15.459], [7.865, 7.633, 16.669], [2.792, 3.46, 13.63]]}, "structure_after_r2SCAN": {"cell_angstrom": [10.5, 10.5, 30.0], "elements": "O O O Si O O Si Si O O O O O O Si O O Si Si O O O Si O O Si Si Si Si O O O Si Si O O O O O O O O O Si O Si O O O O O O Si Si Si O Si O Si O Si O O Si O Si Si O O O O O O O Hf Hf O O O Hf O O O Hf O Hf Hf O O O O Hf O Hf O O Hf O Hf O Hf O O Hf O Hf O O O O O O Hf O O O O Hf Hf Hf O O O O O Hf O Hf O O O Hf Hf Hf O O Hf O Hf O O O O O Rb Rb Dy O Dy Dy O O Dy O Dy O O O O Dy O O", "tags": "010101000100110001111001111100000010100001110011001100111000000011110011212111122111122221111111211112222122122221112211222111121211211221221121111111111111111111", "positions_angstrom": [[1.491, 1.993, 9.107], [3.218, 5.615, 12.053], [9.067, 2.102, 5.601], [4.645, 9.301, 13.297], [9.126, 8.83, 7.759], [2.289, 6.259, 14.428], [10.117, 4.784, 8.483], [3.852, 3.66, 6.77], [1.049, 8.034, 7.826], [5.6, 8.321, 10.131], [8.272, 7.332, 5.758], [5.706, 0.946, 8.328], [7.443, 2.121, 10.102], [0.24, 10.214, 9.099], [5.2, 6.271, 7.385], [8.322, 10.027, 5.564], [3.523, 3.583, 8.33], [0.637, 0.958, 9.985], [2.544, 4.146, 12.206], [0.851, 4.304, 12.296], [7.891, 7.897, 11.351], [2.605, 4.09, 5.858], [10.39, 8.672, 8.761], [1.538, 0.382, 11.262], [9.641, 6.248, 12.125], [8.472, 2.182, 11.384], [6.729, 8.961, 11.069], [9.965, 4.772, 11.594], [1.323, 4.971, 6.232], [8.034, 4.657, 5.955], [4.728, 7.453, 6.379], [4.507, 6.543, 8.832], [7.152, 0.854, 9.079], [3.943, 8.838, 6.675], [3.907, 7.9, 13.011], [4.949, 4.838, 6.68], [10.233, 4.768, 10.031], [9.481, 3.463, 7.779], [6.614, 1.457, 5.882], [8.233, 0.871, 7.86], [0.058, 4.29, 5.493], [7.33, 10.116, 10.096], [2.902, 3.378, 10.847], [4.161, 8.051, 9.497], [1.112, 4.947, 7.86], [1.286, 8.006, 6.213], [9.956, 1.675, 10.797], [3.67, 1.077, 9.991], [4.82, 10.1, 6.248], [6.773, 6.34, 7.646], [8.733, 3.751, 11.846], [10.196, 7.859, 10.122], [9.26, 3.594, 6.162], [5.319, 1.043, 6.738], [2.983, 2.532, 9.502], [0.731, 1.959, 17.474], [3.12, 10.414, 11.036], [9.29, 6.03, 7.843], [9.034, 8.709, 6.134], [0.013, 8.662, 5.485], [8.076, 6.075, 6.762], [2.578, 8.879, 5.824], [1.52, 6.485, 5.735], [8.101, 0.973, 6.237], [6.106, 9.332, 12.52], [3.608, 6.366, 13.47], [9.498, 7.798, 11.604], [10.026, 8.856, 12.654], [3.565, 8.89, 8.254], [4.25, 2.17, 6.342], [3.152, 8.841, 10.565], [8.275, 1.272, 12.655], [7.033, 5.307, 23.667], [1.018, 9.914, 20.424], [4.32, 5.544, 23.767], [4.035, 5.431, 20.044], [1.64, 10.058, 16.934], [0.097, 7.885, 17.3], [5.205, 3.426, 16.844], [4.437, 1.641, 23.807], [8.344, 0.192, 23.809], [8.233, 4.568, 16.413], [7.753, 8.628, 19.373], [6.666, 7.587, 18.065], [1.337, 10.214, 14.503], [7.102, 7.234, 22.981], [1.538, 3.5, 22.198], [5.399, 7.257, 24.2], [0.118, 3.424, 23.786], [7.984, 5.883, 18.723], [5.67, 5.96, 17.326], [8.72, 2.035, 19.611], [2.351, 4.099, 20.438], [9.338, 6.274, 16.927], [8.42, 1.177, 21.415], [2.942, 5.39, 18.314], [9.695, 9.014, 23.602], [2.69, 1.934, 19.111], [1.528, 3.687, 18.475], [5.816, 0.317, 20.24], [9.487, 9.067, 20.073], [8.161, 7.992, 24.374], [8.448, 6.117, 21.836], [9.311, 5.044, 23.361], [5.828, 1.89, 22.374], [4.766, 9.17, 20.058], [2.851, 2.05, 22.725], [5.031, 5.331, 21.952], [10.167, 3.395, 19.516], [2.466, 4.956, 23.204], [3.115, -0.067, 23.966], [8.62, 8.947, 21.892], [6.522, 3.812, 22.219], [2.558, 6.784, 20.749], [3.534, 9.54, 21.643], [5.251, 3.874, 19.598], [10.394, 6.704, 23.847], [4.31, 8.87, 23.436], [3.808, 9.524, 16.759], [1.72, 1.343, 15.816], [4.768, 3.591, 24.282], [5.628, -0.049, 23.927], [8.156, 3.231, 23.265], [9.702, 0.366, 19.002], [7.879, 3.817, 20.68], [9.384, 5.327, 20.09], [0.411, 2.2, 14.48], [9.522, 1.736, 23.144], [5.458, 9.212, 17.833], [0.343, 0.286, 23.754], [5.136, 7.179, 19.685], [1.406, 0.43, 18.737], [6.964, 0.051, 22.301], [6.801, 4.281, 17.709], [10.269, 6.186, 15.189], [3.014, 7.284, 23.662], [1.824, 0.154, 22.233], [7.239, 2.337, 18.362], [1.43, 6.761, 22.455], [5.935, 8.705, 22.034], [0.5, 1.782, 21.683], [0.168, 5.053, 21.78], [0.972, 8.73, 22.57], [0.257, 5.422, 18.324], [7.376, 6.472, 14.057], [5.499, 2.098, 14.363], [4.909, 1.926, 18.576], [3.846, 0.001, 12.472], [3.92, 5.224, 16.269], [1.69, 7.261, 18.681], [3.675, 1.062, 16.484], [10.322, 7.263, 20.121], [10.429, 0.528, 13.114], [2.919, 7.706, 16.627], [0.913, 4.354, 14.704], [3.167, 9.602, 18.861], [2.105, 3.76, 16.4], [4.723, 9.574, 14.856], [4.824, 5.721, 14.273], [1.105, 8.1, 15.38], [7.882, 7.568, 16.532], [2.845, 3.469, 13.603]]}, "notes_on_the_results": {"known_limit": "Where our DFT code holds a lanthanide's 4f shell in the core, it uses pslibrary's PAW files with an added f projector. That projector was set by agreement with VASP, so a repeat in VASP isn't wholly independent. "}, "run_times": ["melt and quench of 2 cells with the learned potential PET-MAD, 64 runs (162 atoms): 2,013 to 7,165 s each on 4 vCPUs (AMD EPYC, Intel Xeon).", "r²SCAN relaxation in our DFT code, 127 runs (162 atoms): 134 to 1,082 s each on 16 vCPUs (AMD EPYC, Intel Xeon).", "HSE06 single point in our DFT code, 4 runs (162 atoms): 441 to 840 s each on 16 vCPUs (AMD EPYC, Intel Xeon)."]}